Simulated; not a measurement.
{"material": "amorphous Ge₁₃Te₅₅Se₃₂", "nominal_atomic_percent": {"Ge": 13.0, "Se": 32.0, "Te": 55.0}, "how_its_cells_were_made": "A learned potential (a NEP) cooled 6 melts of about 100 atoms (starting temperature 1200 K) at 0.7 K/ps, under 0.3 GPa, and another, PET-MAD, annealed them. VASP, in r²SCAN+rVV10 without spin, then relaxed each glass's atoms and volume at 0 K. The melts were cooled under a load, which was chosen to bring six trial glasses near their measured densities. So fast a quench leaves more disorder than a real glass has, and the composition may really crystallise or unmix.", "cells": 6, "density": {"method": "The volume that VASP's r²SCAN+rVV10 gave after the learned potential's quench.", "known_error": "It was about 4% under the measured density in 32 chalcogenide glasses and films.", "g_per_cm3": 5.1}, "thermal_conductivity": {"method": "Calculated by the harmonic theory of Allen and Feldman, in r²SCAN+rVV10 without spin, by our plane-wave PAW DFT code. That relaxed each cell's atoms again at its volume, to 0.003 eV/Å, and found its force constants by perturbation theory, at 300 eV and Γ. They were interpolated to 4×4×4 wavevectors, with the long-ranged forces of the Born charges. Those forces are left out in cells 2, 3 and 6, where the filled and empty levels at that k-point, which may be a defect's, lie within 0.5 eV, and the levels there are smeared by 0.05 eV. A mode's diffusivity sums its couplings to the others by the heat flux, and we gave that sum's delta function a Gaussian's standard deviation of 0.29 to 0.3 meV, which is four spacings of the lower half of the modes. The modes have Bose–Einstein statistics, and the structure is frozen at every temperature. Anharmonicity, the long free paths of sound waves, any electrons' heat and a film's interfaces are left out.", "known_error": "It usually reads low, and it failed its check on changes. For about 35 chalcogenide glasses and films at room temperature, it gave a median of about 0.75 of the measured value, and 0.6 to 1.15 for eight in ten. Most bulk selenides read about 0.7, as did Ge₂Sb₂Te₅, the best-measured film, while one laboratory's films and two Te-rich glasses mostly read high. It followed the changes among bulk Ge–Ga–Se glasses, but among like tellurides it did worse than assuming none. Other temperatures are unchecked, and many such glasses soften or crystallise below 600 K.", "numerical_tests": "In tests on about ten chalcogenide cells, another k-point moved the value at 300 K by up to 4%, and the recommended 500 eV by about 1% at most. Leaving out the Born charges' forces lowered it by 2 to 6%. VASP's force constants, with our own sum, gave 7% more in one cell. Twice the atoms moved GeSe₂'s by −1 ± 3%.", "cautions": ["Some of these results are doubtful; see the notes after them."], "at_300_k_w_per_m_k": 0.128, "its_standard_error_over_the_cells": 0.001, "by_cell_at_300_k_w_per_m_k": {"1": 0.131, "2": 0.128, "3": 0.128, "4": 0.132, "5": 0.122, "6": 0.127}, "thermal_diffusivity_at_300_k_mm2_per_s": 0.109, "by_temperature_w_per_m_k": {"100 K": 0.121, "150 K": 0.125, "200 K": 0.127, "250 K": 0.128, "300 K": 0.128, "400 K": 0.128, "500 K": 0.129, "600 K": 0.129}, "notes_on_the_results": {"cautions": ["In cells 2, 4 and 6, some interpolated modes away from Γ are imaginary, and are left out."]}}, "minimum_thermal_conductivity": {"method": "Cahill and Pohl's formula, for comparison, with the speeds of sound from Voigt's averages of VASP's r²SCAN+rVV10 elastic constants. For those a learned potential proposed how the ions follow a strain.", "known_error": "It reads high. For about 35 chalcogenides, the value at 300 K was a median 1.3 times the measured one, and 1.1 to 2.1 for eight in ten. Such cells' Young's moduli average about 14% under the measured ones, so the speeds are probably a little low.", "longitudinal_and_transverse_speeds_km_per_s": [2.09, 1.12], "at_300_k_w_per_m_k": 0.23, "at_high_temperature_w_per_m_k": 0.23}, "thermodynamics": {"method": "Our harmonic sums over the same r²SCAN+rVV10 modes of our DFT code, at constant volume.", "known_error": "They weren't checked against measurements. They leave out anharmonicity, expansion, the glass transition and the configurational entropy.", "heat_capacity_j_per_g_k": {"100 K": 0.185, "150 K": 0.209, "200 K": 0.22, "250 K": 0.226, "300 K": 0.229, "400 K": 0.233, "500 K": 0.235, "600 K": 0.236}, "vibrational_entropy_at_300_k_j_per_k_and_mole_of_atoms": 47.2, "zero_point_energy_mev_per_atom": 21.2}, "vibrations": {"method": "Our sums over the same harmonic r²SCAN+rVV10 modes and Allen–Feldman diffusivities of our DFT code, with the cells pooled. A participation ratio is 1 where all atoms share a mode's energy equally.", "known_error": "They weren't checked against measurements. In four cells of various glasses, VASP's wavenumbers agreed within about 5 cm⁻¹ (root mean square). So small a cell describes the lowest band poorly, and overstates a localised mode's participation ratio.", "columns": ["per cent of the modes", "their mean diffusivity in mm²/s", "per cent of the conductivity at 300 K", "their mean participation ratio at Γ", "per cent of the infrared intensity at Γ, by the Born charges of cells 1, 4 and 5"], "by_wavenumber_per_cm": {"0 to 20": [4.1, 0.415, 16.2, 0.39, 0.8], "20 to 40": [12.4, 0.249, 29.3, 0.46, 3.6], "40 to 60": [14.3, 0.175, 23.7, 0.45, 5.5], "60 to 80": [14.0, 0.124, 16.3, 0.41, 7.2], "80 to 100": [11.1, 0.076, 7.8, 0.32, 9.1], "100 to 120": [6.5, 0.04, 2.4, 0.21, 8.5], "120 to 140": [4.3, 0.027, 1.1, 0.15, 7.9], "140 to 160": [5.3, 0.018, 0.9, 0.1, 7.5], "160 to 180": [7.3, 0.016, 1.0, 0.11, 6.6], "180 to 200": [4.5, 0.011, 0.4, 0.07, 6.1], "200 to 220": [3.2, 0.005, 0.1, 0.05, 2.8], "220 to 240": [2.8, 0.005, 0.1, 0.05, 5.1], "240 to 260": [3.1, 0.013, 0.3, 0.07, 14.3], "260 to 280": [3.4, 0.008, 0.2, 0.07, 8.8], "280 to 300": [2.6, 0.007, 0.1, 0.07, 4.5], "300 to 320": [1.1, 0.006, 0.1, 0.06, 1.7]}}, "dielectric_response": {"method": "Perturbation theory in r²SCAN+rVV10 by our DFT code, on one shifted k-point, with the ions' part from the harmonic modes at Γ. One soft mode can dominate that part in a cell, so these are medians over cells 1, 4 and 5.", "known_error": "These weren't checked against measurements, and defect levels in a quenched cell's gap can inflate them. In 99 chalcogenide cells the electronic constant was a median 6% above that of a method in VASP, and the static one 9%. In cells 1, 4 and 5, the program warned that the k-points may be too few for this response.", "electronic_dielectric_constant": 12.9, "static_dielectric_constant": 27.2, "mean_born_charges_e": {"Ge": 2.48, "Se": -1.38, "Te": 0.23}}, "run_times": ["r²SCAN+rVV10 relaxation, perturbation theory with a field and Allen–Feldman sums in our DFT code, 3 runs (100 atoms): 3,104 to 3,282 s each on 16 vCPUs (AMD EPYC).", "r²SCAN+rVV10 relaxation, perturbation theory and Allen–Feldman sums in our DFT code, 3 runs (100 atoms): 3,179 to 5,303 s each on 16 vCPUs (AMD EPYC, Intel Xeon)."]}